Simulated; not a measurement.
{"material": "amorphous Ga₂O₃", "defect": "Cd in place of Ga", "method": "These results are calculated by density functional theory, in the hybrid HSE06 unless a key names another functional. The film is modelled by 6 periodic cells, with no surface, which were chosen from 8 for a low energy and a wide gap. First the learned potential PET-MAD-S 1.6 quenched them from the melt at about 50 K/ps, with springs to keep hot anions from pairing. r²SCAN then aged each by keeping whichever of over 100 local disturbances lowered it, and r²SCAN+rVV10 relaxed it to zero stress. Plain r²SCAN then relaxed its atoms once more. Each site is a random Ga atom of a cell. The film only relaxes about the defect, and isn't melted or annealed with it, so an impurity that was there during growth may be bonded otherwise. Our plane-wave PAW DFT code relaxed each charge at fixed volume and spin, first in r²SCAN (500 eV) from distorted starts and from the neighbouring charges' structures, and then in HSE06 (450 eV) from the best of those, at the k-point (¼, ¼, ¼), with Γ too for the band edges. Spin–orbit coupling and zero-point motion are left out. Charged cells have Kumagai and Oba's correction, and vertical levels that of Gake et al., both in our own code, with the film's dielectric constants from perturbation theory in r²SCAN, at Γ in one to three of its cells.", "known_error": "In our tests, mostly on vacancies, H and main-group guests in oxides and nitrides, a site's thermodynamic level in HSE06 moved by 0.05 eV in VASP at the same structures (root mean square), by 0.2 in a cell four times as large, and by 0.2 with 60% more starts, which moved a mean of six sites by 0.1. Most hardly moved, and a few by 1 eV or more. Those starts moved HSE06's vertical levels by 0.4 eV, and formation energies in both HSE06 and r²SCAN by 0.2, apart from two sites in Si₃N₄. Where we compared them, HSE06's gaps of such cells lay from about 1.5 eV under measured ones (SiO₂ and AlN) to about 1 over (Nb₂O₅), so whether a level near an edge is in a real film's gap isn't settled.", "check_against_measurements": "In HSE06, eleven vertical levels in amorphous oxides were 0.9 eV from measured absorption, photoemission and detrapping energies (root mean square), which misses our bar of 0.6, though an absorption also has the attraction that these leave out. The error in a change was 1.2 eV, against 2.1 for predicting none. HSE06's thermodynamic levels in two silicate glasses failed against redox potentials in melts: under 80% of pairs were in order, and changes were worse than predicting none. A melt compensates each charge and these cells don't, and the errors follow the defect's charge, by about 1 eV for each unit.", "definitions": "A level is the Fermi level at which two relaxed charges are equal in energy, whatever barrier lies between them. A vertical level keeps the atoms of its first charge, and has no attraction between electron and hole. Each method's edges are its own highest filled and lowest empty levels of the same cell with nothing added. They can be tail states, and they and the film's own traps can lie on the miscoordinated atoms that a fast quench leaves. U is the level at which a charge gains an electron less that at which it loses one. It is given only at sites where every carrier is on or beside the defect, and the spin on the Cd changes in both steps with no bond between anions made or broken, so its mean needn't be the difference of the mean levels. A carrier counts as spread if under about half of it lies in a sphere of 15 atoms' volume. So small a cell can't hold a shallow, hydrogen-like state. A state with no unpaired electron is spin-restricted. Each method has its own state of each charge, which is the lowest that it found, except that one with a spread carrier has to be 0.7 eV lower to count, and one with a carrier trapped elsewhere 0.5 eV. Charges that weren't tried can be lower, as the film itself can trap further carriers. A bond is any contact within 0.45 Å of the covalent radii's sum that no third atom bridges at over 80°. Formation energies have the Fermi level at the method's own valence edge, and exchange atoms with hcp Cd and α-Ga. They leave out what the glass itself gained, where undoing the defect shows a gain. If the Cd held all the change, its formal valence would be the charge plus 3. An atom's spin or share is that in its Voronoi cell.", "charges_tried": ["0", "−1"], "site": "6 of 6", "place_angstrom": [9.33, 2.96, 5.45], "bonds_of_the_Ga_that_was_there_in_r2scan": "O at 1.80, O at 1.87, O at 1.90, O at 1.96, O at 2.33 Å", "the_host_cells_atoms_by_number_of_bonds_in_r2scan": {"Ga": {"4": 22, "5": 18, "6": 2}, "O": {"2": 3, "3": 56, "4": 4}}, "structure_before_relaxing_made_from_the_r2scan_host": {"lattice_angstrom": [[10.767, -0.296, 0.068], [-0.297, 10.896, -0.041], [0.068, -0.041, 10.843]], "positions_angstrom": {"Ga1": [1.14, 9.29, 4.59], "Ga2": [8.13, 7.17, 9.25], "Ga3": [4.79, 4.86, 0.23], "Ga4": [2.76, 0.01, 2.78], "Ga5": [1.93, 0.48, 8.75], "Ga6": [10.46, 2.01, 8.88], "Ga7": [9.62, 10.47, 2.36], "Ga8": [2.63, 6.65, 9.75], "Ga9": [4.43, 1.13, 6.6], "Ga10": [5.37, 4.27, 3.19], "Ga11": [-0.05, 8.77, 7.74], "Ga12": [5.37, 4.88, 6.39], "Ga13": [1.69, 6.55, 6.71], "Ga14": [8.33, 4.07, 7.97], "Ga15": [5.57, 1.28, 2.25], "Ga16": [6.08, 7.31, 3.98], "Ga17": [6.95, 11.04, 4.67], "Ga18": [4.02, 10.32, 0.0], "Ga19": [9.45, 6.31, 5.85], "Ga20": [8.25, 4.19, 0.0], "Ga21": [6.28, 8.05, 6.69], "Ga22": [5.65, 3.15, 8.64], "Ga23": [2.65, 7.14, 3.75], "Ga24": [8.39, 2.48, 2.87], "Ga25": [3.41, 2.12, 11.18], "Ga26": [10.01, 5.32, 2.82], "Ga27": [4.48, 9.49, 4.92], "Ga28": [5.53, 7.92, 10.11], "Ga29": [7.33, 6.42, 1.52], "Ga30": [8.85, 9.33, 5.57], "Ga31": [0.51, 1.8, 3.92], "Ga32": [7.67, 0.89, 7.79], "Ga33": [1.18, 8.7, 1.13], "Ga34": [2.63, 3.78, 7.97], "Ga35": [0.85, 4.3, 10.81], "Ga36": [6.8, 9.46, 1.71], "Ga37": [7.45, 1.35, 10.71], "Ga38": [3.2, 9.1, 7.88], "Ga39": [9.34, 10.01, 10.29], "Ga40": [2.76, 3.79, 5.13], "Ga41": [2.18, 4.18, 2.38], "O42": [0.66, 10.89, 3.37], "O43": [6.39, 8.95, 4.95], "O44": [4.17, 9.08, 9.45], "O45": [4.62, 4.16, 4.86], "O46": [1.85, 3.05, 0.83], "O47": [8.11, 0.2, 9.44], "O48": [8.92, 5.49, 1.32], "O49": [6.5, -0.11, 2.95], "O50": [2.04, 2.83, 3.69], "O51": [9.03, 2.27, 7.66], "O52": [2.38, 5.37, 3.85], "O53": [0.07, 2.28, 5.57], "O54": [6.5, 7.65, 8.47], "O55": [3.31, 2.58, 6.48], "O56": [-0.04, 7.01, 7.15], "O57": [5.67, 0.92, 0.41], "O58": [4.03, 4.42, 1.88], "O59": [1.33, 8.23, 2.96], "O60": [5.92, 6.48, 5.75], "O61": [3.74, 1.43, 2.11], "O62": [6.7, 3.9, 7.17], "O63": [8.67, 10.06, 3.92], "O64": [8.17, 10.5, 0.97], "O65": [7.73, 10.59, 6.42], "O66": [5.39, 0.42, 5.21], "O67": [0.04, 0.58, 9.38], "O68": [8.01, 1.86, 4.66], "O69": [8.22, 2.55, 1.02], "O70": [10.43, 9.47, 0.98], "O71": [10.1, 3.4, 10.07], "O72": [6.35, 2.79, 2.83], "O73": [1.39, 9.46, 8.58], "O74": [2.65, 9.86, 1.26], "O75": [4.5, 3.23, 10.19], "O76": [6.45, 5.7, 3.11], "O77": [9.35, 8.56, 9.07], "O78": [8.32, 7.74, 6.36], "O79": [4.35, 6.46, 10.46], "O80": [1.32, 7.36, -0.02], "O81": [1.92, 4.76, 6.51], "O82": [9.19, 4.58, 6.39], "O83": [7.26, 7.95, 2.61], "O84": [0.71, 5.12, 1.68], "O85": [3.22, 0.03, 7.41], "O86": [4.56, 8.86, 6.66], "O87": [2.82, 10.2, 4.4], "O88": [4.4, 4.49, 7.96], "O89": [2.01, 4.9, 9.48], "O90": [1.53, 2.37, 8.52], "O91": [10.02, 1.42, 2.63], "O92": [5.3, 9.14, 0.75], "O93": [4.32, 7.93, 3.7], "O94": [5.84, 1.42, 7.87], "O95": [7.25, 7.6, 0.01], "O96": [9.37, 3.82, 3.69], "O97": [3.19, 0.66, 10.14], "O98": [7.31, 2.98, 9.57], "O99": [10.65, 9.31, 6.05], "O100": [2.78, 7.21, 8.01], "O101": [6.56, 5.01, 0.49], "O102": [8.53, 5.39, 9.23], "O103": [2.04, 7.79, 5.41], "O104": [9.96, 6.56, 4.15], "Cd105": [9.33, 2.96, 5.45]}}, "gap_in_hse06_ev": 3.7, "gap_in_r2scan_ev": 2.48, "levels": [{"charges": "0/−1", "above_valence_edge_in_hse06_ev": 1.24, "below_conduction_edge_in_hse06_ev": 2.46, "above_valence_edge_in_r2scan_ev": 0.49, "notes_on_hse06": ["Here the spin changes on the atoms beside the Cd, and hardly on the Cd itself."]}], "vertical_levels": [{"from_charge": "0", "to_charge": "−1", "above_valence_edge_in_hse06_ev": 2.72, "below_conduction_edge_in_hse06_ev": 0.98}, {"from_charge": "−1", "to_charge": "0", "above_valence_edge_in_hse06_ev": 0.07, "below_conduction_edge_in_hse06_ev": 3.62}], "gained_by_the_glass_itself_in_r2scan_ev": 0.01, "states_in_hse06": [{"charge": "0", "unpaired_electrons": 1, "carriers": "on or beside the defect", "lowest_of_the_charges_tried_at_fermi_levels": "below 1.24 eV", "formation_energy_in_r2scan_ev": 3.44, "bonds_of_the_added_Cd": "O at 2.06, O at 2.15, O at 2.16, O at 2.35, O at 2.39 Å", "atoms_with_most_spin": [{"atom": "O68", "spin": 0.77, "from_the_added_atom_angstrom": 2.3, "bonds": "Ga at 1.93, Ga at 1.99, Cd at 2.35 Å"}, {"atom": "O72", "spin": 0.17, "from_the_added_atom_angstrom": 4.0, "bonds": "Ga at 1.81, Ga at 1.84, Ga at 2.18 Å"}], "other_minima": [{"uncorrected_energy_over_this_in_hse06_ev": 0.62, "unpaired_electrons": 1}], "unpaired_electrons_tried_in_either_method": [1], "starts": {"HSE06": 3, "r²SCAN": 9}, "largest_force_ev_per_angstrom": 0.031, "relaxed_positions_of_atoms_that_moved_over_0.15_angstrom": {"Ga2": [8.03, 7.23, 9.0], "Ga4": [2.78, -0.14, 2.77], "Ga6": [10.49, 2.09, 9.07], "Ga17": [6.89, 10.71, 4.62], "Ga19": [9.37, 6.47, 5.96], "Ga24": [8.57, 2.45, 2.68], "Ga30": [9.48, 10.57, 5.56], "Ga31": [0.62, 1.71, 3.76], "Ga35": [0.9, 4.47, 10.88], "Ga37": [7.32, 1.43, 10.67], "O44": [4.02, 9.01, 9.51], "O45": [4.73, 4.04, 4.85], "O49": [6.36, -0.29, 2.94], "O50": [1.96, 2.91, 3.79], "O51": [9.09, 2.34, 7.82], "O52": [2.61, 5.35, 3.85], "O53": [-0.06, 1.55, 5.44], "O54": [6.25, 7.58, 8.51], "O58": [4.1, 4.24, 1.88], "O65": [7.84, 10.85, 6.38], "O68": [7.89, 1.64, 4.3], "O71": [10.15, 3.52, 10.17], "O72": [6.42, 2.68, 2.92], "O78": [8.18, 7.48, 6.94], "O82": [9.35, 4.75, 6.55], "O91": [10.14, 1.37, 2.49], "O96": [9.43, 3.79, 3.54]}}, {"charge": "−1", "unpaired_electrons": 0, "lowest_of_the_charges_tried_at_fermi_levels": "above 1.24 eV", "formation_energy_in_r2scan_ev": 3.93, "correction_included_in_hse06_ev": 0.03, "bonds_of_the_added_Cd": "O at 2.09, O at 2.15, O at 2.19, O at 2.23, O at 2.39 Å", "unpaired_electrons_tried_in_either_method": [0], "starts": {"HSE06": 1, "r²SCAN": 7}, "largest_force_ev_per_angstrom": 0.035, "relaxed_positions_of_atoms_that_moved_over_0.15_angstrom": {"Ga2": [8.05, 7.22, 8.98], "Ga6": [10.49, 2.07, 9.06], "Ga17": [6.94, 10.79, 4.61], "Ga19": [9.39, 6.42, 5.96], "Ga24": [8.48, 2.38, 2.76], "Ga30": [9.48, 10.6, 5.53], "Ga31": [0.56, 1.76, 3.77], "Ga35": [0.89, 4.46, 10.87], "O49": [6.34, -0.27, 2.94], "O50": [1.96, 2.92, 3.78], "O51": [9.08, 2.31, 7.85], "O52": [2.54, 5.37, 3.88], "O53": [-0.04, 1.56, 5.47], "O54": [6.28, 7.61, 8.49], "O65": [7.87, 10.76, 6.43], "O68": [7.97, 1.58, 4.35], "O71": [10.15, 3.52, 10.15], "O78": [8.2, 7.43, 6.93], "O82": [9.4, 4.69, 6.55], "O91": [10.13, 1.35, 2.47], "O96": [9.45, 3.73, 3.52], "Cd105": [9.19, 2.88, 5.53]}}]}